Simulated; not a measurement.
{"formula": "AlP", "space_group": "F-43m", "property": "the electronic and static permittivities, Born charges and optical vibrations at Γ", "method": {"name": "the dielectric response, starting from the crystal as relaxed in r²SCANh", "program": "our DFT code", "run_in": "r²SCANh", "by_quantity": ["birefringence: r²SCANh, of the electrons alone, at long wavelengths; in size", "refractive index: r²SCANh, of the electrons alone, at long wavelengths"], "in_general": "Perturbation theory gives the electronic permittivity and, except in most magnets, the Born charges. Where it can't take the ground state's functional, another stands in. Harmonic vibrations give the ions' part. Against measurements, r²SCAN's electronic permittivity was typically 5% off (HSE06's 2%), at worst 31% high or 66% low, and the top frequency 3%. Across 120 crystals, r²SCAN's static permittivity was typically 4% off below 20, and 21% above. Our DFT code gives the electrons' response and force constants. A repeat uses VASP. Our own scripts take slopes where runs give only forces or Berry phases, impose symmetry and sum rules, find the modes, and apply Gonze and Lee's formulas.", "caveats": ["Our DFT code calculated the response to a field and the vibrations at Γ by perturbation theory in r²SCANh, for the relaxed crystal. The field's k-mesh was a little too coarse. So the response is corrected by two thirds of the change that r²SCAN shows from that mesh to a converged one, since HSE06's electronic permittivity changed by about that share in our tests."]}, "values": {"electronic_permittivity": 7.06, "static_permittivity": 9.2, "refractive_index": 2.657, "birefringence": 0, "lowest_optical_vibration_at_Γ_in_cm⁻¹": 443, "highest_vibration_at_Γ_without_the_longitudinal_shift_in_cm⁻¹": 443, "highest_vibration_at_Γ_with_the_longitudinal_shift_in_cm⁻¹": 506}, "structure": {"cell": {"a": 5.475}, "sites": [["Al", "4a", 0, 0, 0], ["P", "4c", 0.25, 0.25, 0.25]], "relaxed_in": "r²SCANh", "starting_structure": "a measured one from the Crystallography Open Database"}, "notes_on_the_results": {"notes": ["Our DFT code calculated the response to a field and the vibrations at Γ by perturbation theory in r²SCANh, for the relaxed crystal. The field's k-mesh was a little too coarse. So the response is corrected by two thirds of the change that r²SCAN shows from that mesh to a converged one, since HSE06's electronic permittivity changed by about that share in our tests. Uncorrected, its mean is 6.91.", "Electronic permittivity ε∞, with the ions held: 7.06. Well below the gap and above the vibrations, the mean gives a refractive index of 2.657.", "Born charges in e, as means over directions: Al +2.25, P −2.25.", "Static permittivity, with the ions free and the cell held: 9.22. The ions' part comes from the vibration at 443 cm⁻¹, whose kinetic energy is 53% Al and 47% P.", "Optical vibrations at Γ, without the longitudinal shift, in cm⁻¹: 443* (×3). Those marked * are infrared-active. With the field that a long polar wave brings, the highest frequency in any direction is 506 cm⁻¹."]}, "run_times": {"this_calculation": ["Our DFT code, r²SCANh DFPT Γ-point phonons with their ground state (2 atoms, 6×6×6 k-mesh): 10 s on 16 vCPUs (Intel Xeon).", "Our DFT code, r²SCANh single point (2 atoms, 4×4×4 k-mesh): 2 s on 16 vCPUs (Intel Xeon).", "Our DFT code, r²SCANh DFPT permittivity and Born charges with their ground state, 2 runs (2 atoms): 4 s (4×4×4 k-mesh) and 10 s (6×6×6 k-mesh) on 16 vCPUs (Intel Xeon).", "Our DFT code, r²SCAN DFPT permittivity and Born charges with their ground state, 2 runs (2 atoms, 6×6×6 k-mesh): 3 s and 10 s (6×6×6 k-mesh for the field's response in a reduced basis) on 4 vCPUs (Intel Xeon).", "Together these used 7.8 vCPU-minutes."]}}